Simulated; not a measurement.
{"material": "amorphous As₃₁Sb₁₄Te₅₅", "family": "chalcogenide glasses", "design": {"Ge": 0, "As": 31, "Sb": 14, "Si": 0, "Ga": 0, "chalcogens": {"Te": 100}}, "nominal_atomic_percent": {"As": 31, "Sb": 14, "Te": 55.0}, "method": "One small cell of this glass, which a learned potential quenched from the melt. r²SCAN-D3 in the DFT code relaxed the atoms without spin, in a cell whose volume the potential had set, and HSE06 was run on the result. A gap lies between a cell's highest filled and lowest empty levels at Γ. The gap without tail states leaves about four orbitals per hundred atoms out of each band. The formation energy is from the elements' crystals, with no correction. The quench is many orders of magnitude faster than any real melt's, and the glass has no hydrogen or pores, so a deposited film may be denser or lighter. This composition may crystallise or unmix when it is really melted. In tests r²SCAN-D3 lowered the potential's resting cells by 20 to 75 meV/atom, so the potential's structures are approximate. No glass with Sb and without Ge was compared with measurements. In such selenides this potential has given Sb four Se at 2.72 Å, where measured Ge–Ga–Sb–Se glasses have three at 2.58 Å, so this network may be its artefact.", "check_against_measurements": "None of these values has been checked against measurements.", "atoms_in_the_cell": {"As": 24, "Sb": 12, "Te": 44}, "shows_crystalline_order": false, "formation_energy_ev_per_atom": 0.077, "r2scan_gap_ev": 0.374, "r2scan_gap_without_tail_states_ev": 0.882, "hse06_gap_ev": 0.521, "hse06_gap_without_tail_states_ev": 1.165, "relaxation": {"converged": true, "steps": 12, "energy_change_ev": -2.197, "largest_force_left_ev_per_angstrom": 0.047}, "structure_from_the_learned_potential": {"cubic_cell_side_angstrom": 13.759, "positions_angstrom": {"As": [[3.559, 11.619, 0.359], [2.756, 0.814, 8.729], [3.811, 10.634, 7.773], [2.573, 10.717, 2.463], [2.726, 8.723, 13.089], [3.113, 6.929, 6.734], [5.885, 10.934, 0.908], [6.263, 13.133, 2.031], [3.312, 10.985, 10.185], [11.123, 2.741, 1.024], [11.146, 9.475, 10.757], [4.926, 2.141, 8.489], [9.368, 4.305, 0.205], [3.907, 0.108, 1.433], [11.289, 10.915, 8.631], [10.605, 6.024, 2.71], [3.911, 13.357, 10.578], [11.915, 0.677, 7.053], [11.398, 13.033, 9.931], [5.776, 2.321, 12.242], [1.932, 8.928, 7.682], [11.748, 7.989, 3.7], [2.709, 12.995, 3.452], [9.207, 3.338, 11.715]], "Sb": [[9.169, 8.069, 7.504], [10.846, 5.424, 10.12], [0.089, 13.591, 2.826], [0.984, 7.028, 10.202], [10.149, 2.294, 4.023], [10.884, 6.67, 13.712], [6.77, 4.81, 4.641], [13.017, 4.858, 6.822], [12.575, 8.879, 1.256], [9.235, 12.261, 5.15], [2.482, 4.583, 13.409], [0.847, 0.7, 12.578]], "Te": [[1.228, 2.106, 1.516], [9.939, 5.212, 5.552], [9.593, 10.483, 1.365], [1.44, 7.605, 1.373], [8.658, 5.002, 8.143], [8.835, 9.565, 3.938], [4.769, 9.705, 3.605], [0.248, 12.868, 10.092], [5.051, 3.584, 0.668], [2.493, 12.677, 6.816], [6.166, 13.741, 9.316], [9.307, 1.247, 6.661], [5.732, 1.743, 6.022], [11.989, 1.848, 12.409], [0.899, 9.551, 5.357], [4.737, 7.272, 1.973], [10.554, 11.67, 12.081], [3.892, 4.754, 3.877], [5.906, 12.414, 4.543], [3.187, 2.278, 4.98], [12.091, 12.071, 5.744], [13.375, 5.399, 12.097], [1.975, 4.855, 7.962], [12.783, 4.493, 2.125], [10.08, 13.482, 2.633], [8.789, 8.232, 10.421], [3.677, 6.612, 11.685], [8.43, 8.23, 13.637], [12.265, 3.195, 9.058], [2.402, 2.829, 11.181], [6.877, 4.431, 11.031], [0.327, 6.905, 4.471], [8.735, 11.039, 8.049], [13.203, 2.123, 5.231], [6.58, 8.179, 6.256], [5.566, 9.783, 10.887], [7.494, 2.677, 2.926], [6.754, 11.856, 12.308], [7.444, 6.658, 2.528], [5.165, 7.074, 8.374], [0.019, 12.029, 0.462], [8.069, 1.218, 12.961], [0.486, 9.395, 11.806], [12.318, 7.366, 8.347]]}}, "structure_relaxed_by_dft": {"cubic_cell_side_angstrom": 13.759, "positions_angstrom": {"As": [[3.428, 11.294, 0.67], [2.924, 0.752, 8.679], [3.723, 10.508, 7.946], [2.16, 10.605, 2.724], [2.737, 8.61, 12.862], [3.142, 6.941, 6.759], [5.72, 10.706, 1.472], [6.079, 13.022, 2.362], [3.319, 10.973, 10.376], [11.091, 2.956, 1.09], [10.995, 9.632, 10.863], [5.306, 1.522, 8.34], [9.275, 4.443, 0.2], [3.691, 13.605, 1.646], [11.522, 10.817, 8.64], [10.82, 6.371, 2.391], [4.066, 13.321, 10.573], [12.212, 0.799, 6.909], [11.52, 13.084, 9.756], [5.738, 2.695, 11.647], [1.866, 8.814, 7.868], [12.027, 8.202, 3.504], [2.526, 12.892, 3.691], [9.316, 3.603, 11.657]], "Sb": [[9.092, 8.01, 7.466], [10.973, 5.418, 9.986], [13.684, 13.595, 3.022], [0.901, 6.808, 10.138], [10.147, 2.272, 3.962], [10.621, 6.751, 13.468], [6.737, 4.742, 4.57], [13.022, 4.888, 6.682], [12.592, 9.095, 0.985], [9.455, 12.263, 5.074], [2.575, 4.349, 13.52], [0.72, 0.791, 12.785]], "Te": [[1.092, 2.256, 1.645], [9.958, 5.248, 5.375], [9.438, 10.417, 1.437], [1.43, 7.692, 1.151], [8.693, 5.07, 7.917], [9.14, 9.516, 4.149], [4.362, 9.584, 3.935], [0.297, 12.862, 10.29], [5.117, 3.284, 0.369], [2.418, 12.544, 6.981], [6.264, 12.986, 9.127], [9.549, 1.345, 6.639], [6.059, 1.559, 5.806], [11.758, 1.68, 12.595], [0.582, 9.478, 5.679], [4.565, 7.312, 2.132], [10.345, 11.996, 11.857], [3.892, 4.624, 3.733], [5.971, 12.395, 4.931], [3.379, 2.264, 5.232], [12.348, 12.163, 5.655], [13.268, 5.462, 12.148], [1.998, 4.851, 7.871], [12.916, 4.644, 2.004], [10.149, 13.509, 2.49], [8.723, 8.336, 10.342], [3.595, 6.365, 11.602], [8.253, 8.448, 13.627], [12.373, 3.217, 8.936], [2.066, 2.753, 11.241], [7.092, 4.95, 11.066], [0.599, 6.971, 4.374], [9.047, 11.09, 7.88], [13.4, 2.307, 5.128], [6.501, 8.499, 6.434], [5.711, 10.029, 11.068], [7.508, 2.532, 2.957], [6.462, 11.973, 12.875], [7.233, 6.691, 2.566], [5.114, 7.189, 8.484], [13.686, 11.758, 0.803], [8.012, 1.328, 11.967], [0.667, 9.487, 11.421], [12.297, 7.405, 8.38]]}}, "run_times": ["a learned potential's quench at 0.5 K/ps in LAMMPS, 4 melts to a run, 4 runs (400 atoms): 5,072 to 5,551 s each on 4 vCPUs (AMD EPYC).", "a learned potential's quench of 6 small cells in LAMMPS (80 atoms): 220 s on 4 vCPUs (AMD EPYC).", "r²SCAN-D3 relaxation, 6 runs (80 atoms): 167 to 404 s each on 16 vCPUs (AMD EPYC, Intel Xeon).", "r²SCAN-D3 single point, 6 runs (80 atoms): 10 to 20 s each on 16 vCPUs (AMD EPYC, Intel Xeon).", "HSE06 single point, 6 runs (80 atoms): 53 to 77 s each on 16 vCPUs (AMD EPYC, Intel Xeon)."]}